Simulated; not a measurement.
{"formula": "La2Ni4IrGe3", "space_group": "P-4m2", "property": "magnetic moments under pressure", "method": {"name": "r²SCAN, from cells of slightly less and more volume with the shape and atoms relaxed, at 0 K", "program": "dft", "known_error": "In our tests of r²SCAN on three strongly magnetic metals, the net moment's fall with pressure was within 12% of the measured one in two of them, but three times too small in YFe₂, and in 29 crystals whose d ln m/d ln V was 1 or more, another meta-GGA found no magnetic order in half, and typically differed by a factor of two in the rest."}, "notes": ["The values leave out spin–orbit coupling."], "caution": "The crystal's structure or ground state is in some doubt; see the notes after the results.", "structure": {"cell": {"a": 4.154, "c": 9.881}, "sites": [["La", "2g", 0, 0.5, 0.2511], ["Ni", "1a", 0, 0, 0], ["Ni", "1b", 0.5, 0.5, 0], ["Ni", "2g", 0, 0.5, 0.6321], ["Ir", "1c", 0.5, 0.5, 0.5], ["Ge", "1d", 0, 0, 0.5], ["Ge", "2g", 0, 0.5, 0.8789]], "relaxed_in": "r²SCAN", "starting_structure": "a calculated one from the Alexandria database"}, "values": {"log_moment_slope_with_log_volume": 13.5, "hydrostatic_bulk_modulus_GPa": 124}, "ground_state": {"method": "r²SCAN", "program": "dft", "energy_above_hull_meV_per_atom": 78, "magnetic_order": "ferromagnetic", "kind_of_order_is_decided_in_this_method": false}, "notes_on_the_results": {"notes": ["With 2% less and more volume (steps of 0.02 in ln V), and the shape and atoms relaxed, in the same magnetic order, the pressure changes by +2.57 and −2.38 GPa, which is a bulk modulus of 124 GPa. Each 1% of volume changes a by 0.40% and c by 0.19%.", "The integral of the spin density's size, which is 0.11 μB per atom, changes by −33.47% when squeezed and by +20.52% when stretched, so d ln m/d ln V is 13.50. The net moment changes by −0.258 and +0.161 μB per formula unit.", "The remaining notes are on the crystal's structure and ground state.", "The magnetic order is undecided, since the lowest states are too close to rank with confidence. DFT often gives a metal weak moments that the real one lacks, so this one's may not be real."]}, "run_times": {"this_property": ["r²SCAN relaxation in a fixed cell, 7 runs (10 atoms, 576 k-points, spin-polarised): from 38 s (1 step) to 1.8 min (2 steps) on 16 vCPUs (Intel Xeon), summing to 8.5 min."]}}